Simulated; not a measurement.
{"material": "Y₅Sn₃ on AlN(000-1)", "family": "contacts to nitride semiconductors", "design": {"semiconductor": "AlN", "face": "(000-1)", "contact": "Y5Sn3"}, "name": "Y₅Sn₃ on AlN(000-1)", "semiconductor": "AlN", "semiconductor_face": "(000-1)", "contact": "Y5Sn3", "contact_structure": "relaxed from COD 1527516", "contact_space_group": "P6_3/mcm", "spin": "none, so any magnetic order is left out", "terminating_element": null, "segregated_element": null, "method": "Periodic cells of alternating semiconductor and contact, each with two interfaces and its own orientation of the contact, which takes the strain. The learned potential PET-MAD chose each cell's endings and arrangement. Our DFT code then relaxed all but the semiconductor's middle in r²SCAN (PAW, 480 eV). A barrier joins r²SCAN's Fermi level to the bulk's HSE06 band edges through the electrostatic potential in that middle, with spin–orbit coupling in the valence edge. It is the named face's, and the interface energy is the mean of that face's and the opposite one's. The interface energy is against the bulk semiconductor and the strained contact, whose strain energy is the learned potential's, at the chemical potentials given, which are in the middle of any range that is left free, and against the pure element for any added atoms. That with no reservoir has each cell at the potentials that favour it least, of those that the two crystals allow. A relaxation has settled once its forces are under 0.12 eV/Å and the next step promises under 0.03 eV, or once they are under 0.35 eV/Å and two steps have gained under 0.03 eV.", "check_against_measurements": {"summary": "This method failed its comparison with measurements on such contacts. Against published electron barriers of 13 contacts on GaN and AlN, it was 1.16 eV off (root mean square), though studies of n-type and p-type layers differ by more than that among themselves. Within one study, the difference between two contacts was 1.00 eV off, which is worse than the 0.42 eV of predicting none. AlGaN₂, BN, most compounds and interface energies are unchecked. That comparison came before the search was made to favour stoichiometric faces, and a rerun of most of its cases was still worse than predicting none. The calculated gaps of GaN and AlN are 3.15 and 5.61 eV, against a measured 3.43 (Liu et al., MRS Proceedings) and 6.02 (Physical Review B 82, 075208, 2010). So these values are this method's, and aren't known to be a real contact's.", "properties": {}}, "notes": ["on this polar face the barrier is rough, as the potential's slope in the semiconductor's middle is followed in a straight line to the face", "every interface is clean and at 0 K; the search lets the outer 3 to 4 Å of each crystal mix, which for a reactive metal can take up most or all of the contact, as that may be only 11 Å thick", "the search is short and can miss the lowest arrangement, and the barriers have no image lowering or band bending", "the k-mesh is shifted to leave out the zone's centre, so states at a band's very edge aren't sampled; a negative barrier means that the Fermi level lies in the band, and its size is rough", "VASP supplied the band edges' small steps from the k-mesh to the true extrema, and the spin–orbit shift", "in choosing the cells, any more or less N than a stoichiometric face has was priced at whichever end of the semiconductor's range of chemical potentials favours it least", "the search could add or remove outer atoms, so the element that meets the contact needn't be the one that usually ends this face"], "caution": "Some of these results are doubtful; see the notes after them.", "electron_barrier_eV": 2.43, "hole_barrier_eV": 3.18, "hse06_band_gap_eV": 5.61, "interface_energy_J_per_m2": 2.23, "interface_energy_with_no_reservoir_J_per_m2": 2.39, "values_are": "means over the cells", "cells_without_a_result": 0, "barrier_standard_error_eV": 0.27, "barrier_standard_error_is": "from the 0.27 eV by which such a contact's cells usually scatter", "chemical_potentials_against_the_elements_eV": {"Al": -1.63, "N": -1.63, "Y": -0.75, "Sn": -1.25}, "cells": [{"contact_face": "(0001)", "contact_strains_percent": [4.0, 4.0], "area_angstrom2": 75.2, "formula": "Al81N81Sn18Y28", "electron_barrier_eV": 2.43, "hole_barrier_eV": 3.18, "interface_energy_J_per_m2": 2.23, "rough_electron_barrier_at_the_opposite_face_eV": 2.24, "k_mesh": [4, 4, 1], "largest_force_eV_per_angstrom": 0.097, "relaxation_settled": true, "thickest_mixed_layer_angstrom": 4.3, "contact_atoms": 46, "contact_atoms_over_3.6_angstrom_from_the_semiconductors": 26, "structure_from_the_learned_potential": {"lattice_angstrom": [[9.318, 0.0, 0.0], [4.659, 8.069, 0.0], [-3.621, -0.242, 40.925]], "species": ["Sn", "Sn", "Sn", "Y", "Y", "Y", "Al", "Y", "Y", "Y", "Y", "Sn", "Sn", "Sn", "Y", "Al", "Al", "Al", "Al", "Al", "Al", "Al", "Al", "N", "N", "N", "N", "N", "N", "N", "N", "N", "Al", "Al", "Al", "Al", "Al", "Al", "Al", "Al", "Al", "N", "N", "N", "N", "N", "N", "N", "N", "N", "Al", "Al", "Al", "Al", "Al", "Al", "Al", "Al", "Al", "N", "N", "N", "N", "N", "N", "N", "N", "N", "Al", "Al", "Al", "Al", "Al", "Al", "Al", "Al", "Al", "N", "N", "N", "N", "N", "N", "N", "N", "N", "Al", "Al", "Al", "Al", "Al", "Al", "Al", "Al", "Al", "N", "N", "N", "N", "N", "N", "N", "N", "N", "Al", "Al", "Al", "Al", "Al", "Al", "Al", "Al", "Al", "N", "N", "N", "N", "N", "N", "N", "N", "N", "Al", "Al", "Al", "Al", "Al", "Al", "Al", "Al", "Al", "N", "N", "N", "N", "N", "N", "N", "N", "N", "Al", "Al", "Al", "Al", "Al", "Al", "Al", "Al", "Al", "N", "N", "N", "N", "N", "N", "N", "N", "N", "Al", "Al", "Al", "Al", "Al", "Al", "Al", "Al", "Al", "N", "N", "N", "N", "N", "N", "N", "N", "N", "Y", "Y", "Y", "Y", "Y", "Sn", "Sn", "Sn", "Y", "Y", "Sn", "Y", "Y", "Y", "Sn", "Sn", "Sn", "Sn", "Sn", "Y", "Y", "Y", "Y", "Y", "Sn", "Y", "Sn", "Sn", "Y", "Y", "Y", "Y"], "cartesian_positions_angstrom": [[6.326, 6.026, -19.027], [7.644, 1.45, -15.677], [3.815, 4.623, -15.789], [10.216, 3.493, -15.942], [5.42, 7.346, -16.049], [4.131, 1.482, -15.569], [8.479, 6.285, -15.33], [6.595, 4.312, -13.843], [11.309, 6.937, -13.871], [9.33, 1.525, -13.066], [3.105, 3.532, -12.85], [9.496, 4.64, -12.958], [5.697, 1.587, -12.672], [4.855, 6.556, -12.585], [3.105, 0.003, -11.027], [10.816, 2.65, -10.347], [12.459, 5.46, -10.254], [7.743, 2.698, -10.233], [6.208, 0.054, -10.173], [9.343, 5.329, -10.226], [4.708, 2.648, -10.179], [6.168, 5.391, -10.151], [4.67, 8.016, -10.106], [3.11, 3.614, -9.826], [7.774, 6.196, -9.731], [10.88, 6.303, -9.704], [7.784, 0.905, -9.663], [1.52, 0.902, -9.668], [6.219, 3.603, -9.648], [9.305, 3.554, -9.652], [4.671, 0.894, -9.605], [4.646, 6.252, -9.501], [7.77, 6.291, -7.797], [3.096, 3.59, -7.78], [1.575, 0.891, -7.772], [10.871, 6.282, -7.739], [4.635, 0.881, -7.734], [9.32, 3.576, -7.738], [7.772, 0.903, -7.71], [6.218, 3.593, -7.71], [4.657, 6.27, -7.63], [9.318, 5.382, -7.205], [4.645, 2.7, -7.204], [1.567, 2.689, -7.202], [10.874, 8.07, -7.179], [12.403, 5.362, -7.174], [7.765, 2.689, -7.168], [9.326, 0.014, -7.162], [7.757, 8.055, -7.167], [6.236, 5.382, -7.162], [0.006, 0.01, -5.249], [10.877, 2.688, -5.273], [12.412, 5.369, -5.251], [7.762, 8.064, -5.263], [4.652, 2.692, -5.269], [6.227, 5.38, -5.25], [10.87, 8.07, -5.258], [7.767, 2.69, -5.251], [9.316, 5.382, -5.275], [7.764, 0.896, -4.689], [9.322, 3.587, -4.7], [10.866, 6.276, -4.693], [1.556, 0.901, -4.686], [3.105, 3.582, -4.688], [4.657, 6.274, -4.703], [4.657, 0.899, -4.698], [6.208, 3.583, -4.694], [7.772, 6.274, -4.683], [7.765, 0.897, -2.781], [9.318, 3.586, -2.781], [10.871, 6.276, -2.781], [1.553, 0.897, -2.781], [3.106, 3.586, -2.781], [4.659, 6.276, -2.781], [4.659, 0.897, -2.781], [6.212, 3.586, -2.781], [7.765, 6.276, -2.781], [0.0, 0.0, -2.193], [10.871, 2.69, -2.193], [12.424, 5.38, -2.193], [7.765, 8.069, -2.193], [4.659, 2.69, -2.193], [6.212, 5.38, -2.193], [10.871, 8.069, -2.193], [7.765, 2.69, -2.193], [9.318, 5.38, -2.193], [0.0, 0.0, -0.294], [10.871, 2.69, -0.294], [12.424, 5.38, -0.294], [7.765, 8.069, -0.294], [4.659, 2.69, -0.294], [6.212, 5.38, -0.294], [10.871, 8.069, -0.294], [7.765, 2.69, -0.294], [9.318, 5.38, -0.294], [7.765, 0.897, 0.294], [9.318, 3.586, 0.294], [10.871, 6.276, 0.294], [1.553, 0.897, 0.294], [3.106, 3.586, 0.294], [4.659, 6.276, 0.294], [4.659, 0.897, 0.294], [6.212, 3.586, 0.294], [7.765, 6.276, 0.294], [7.765, 0.897, 2.193], [9.318, 3.586, 2.193], [10.871, 6.276, 2.193], [1.553, 0.897, 2.193], [3.106, 3.586, 2.193], [4.659, 6.276, 2.193], [4.659, 0.897, 2.193], [6.212, 3.586, 2.193], [7.765, 6.276, 2.193], [0.0, 0.0, 2.781], [10.871, 2.69, 2.781], [12.424, 5.38, 2.781], [7.765, 8.069, 2.781], [4.659, 2.69, 2.781], [6.212, 5.38, 2.781], [10.871, 8.069, 2.781], [7.765, 2.69, 2.781], [9.318, 5.38, 2.781], [0.005, 0.002, 4.673], [10.872, 2.689, 4.674], [12.424, 5.378, 4.666], [7.766, 8.066, 4.67], [4.663, 2.688, 4.671], [6.218, 5.38, 4.675], [10.87, 8.068, 4.67], [7.766, 2.696, 4.668], [9.313, 5.379, 4.671], [7.763, 0.906, 5.266], [9.316, 3.589, 5.295], [10.864, 6.269, 5.275], [1.562, 0.896, 5.286], [3.108, 3.586, 5.27], [4.661, 6.272, 5.268], [4.656, 0.892, 5.278], [6.215, 3.586, 5.29], [7.768, 6.278, 5.304], [4.646, 0.885, 7.158], [7.768, 0.916, 7.139], [10.86, 6.257, 7.152], [3.111, 3.586, 7.144], [1.572, 0.893, 7.172], [4.666, 6.269, 7.146], [6.215, 3.592, 7.178], [7.766, 6.285, 7.202], [9.314, 3.592, 7.183], [10.88, 8.061, 7.732], [9.311, 0.004, 7.719], [4.656, 2.676, 7.767], [12.419, 5.378, 7.75], [3.116, 0.005, 7.847], [6.215, 5.381, 7.798], [1.561, 2.698, 7.764], [7.767, 2.696, 7.823], [9.314, 5.375, 7.84], [10.892, 8.055, 9.569], [4.657, 8.05, 9.567], [4.645, 2.636, 9.632], [3.134, 5.392, 9.617], [3.116, 0.028, 9.782], [1.612, 2.667, 9.623], [7.716, 2.727, 9.714], [6.207, 5.386, 9.695], [9.278, 5.395, 9.737], [4.648, 6.308, 10.178], [4.755, 0.87, 10.384], [7.764, 0.888, 10.343], [6.158, 3.596, 10.328], [10.88, 6.275, 10.372], [7.738, 6.282, 10.403], [1.484, 0.908, 10.281], [3.128, 3.607, 10.332], [9.383, 3.545, 10.438], [9.319, 1.591, 11.918], [11.033, 4.518, 12.037], [6.158, 0.0, 12.342], [5.122, 3.436, 12.354], [7.427, 6.425, 12.652], [4.317, 6.353, 12.399], [2.696, 1.658, 13.538], [9.828, 5.963, 14.399], [8.561, 3.319, 15.365], [9.681, -0.185, 15.019], [5.894, 4.919, 15.37], [5.032, 2.05, 15.612], [8.084, 6.868, 16.739], [12.082, 4.972, 16.264], [11.364, 1.962, 16.364], [11.565, 7.951, 16.066], [4.142, 1.25, 18.631], [9.414, 4.634, 18.518], [4.856, 6.322, 18.371], [9.585, 1.419, 18.706], [6.448, -0.806, 19.174], [6.524, 3.53, 18.688], [7.302, 6.976, 20.146], [12.406, 3.844, 19.767], [1.929, 1.581, 21.775], [9.096, 4.016, 21.818], [5.794, 4.731, 21.828], [9.613, 7.037, 22.03], [5.246, 1.808, 21.726], [8.521, 0.374, 21.911], [7.113, 6.963, 23.621], [12.491, 3.681, 23.747]]}, "structure_relaxed_in_r2scan": {"lattice_angstrom": [[9.318, 0.0, 0.0], [4.659, 8.069, 0.0], [-3.73, 0.089, 40.97]], "species": ["Sn", "Sn", "Sn", "Y", "Y", "Y", "Al", "Y", "Y", "Y", "Y", "Sn", "Sn", "Sn", "Y", "Al", "Al", "Al", "Al", "Al", "Al", "Al", "Al", "N", "N", "N", "N", "N", "N", "N", "N", "N", "Al", "Al", "Al", "Al", "Al", "Al", "Al", "Al", "Al", "N", "N", "N", "N", "N", "N", "N", "N", "N", "Al", "Al", "Al", "Al", "Al", "Al", "Al", "Al", "Al", "N", "N", "N", "N", "N", "N", "N", "N", "N", "Al", "Al", "Al", "Al", "Al", "Al", "Al", "Al", "Al", "N", "N", "N", "N", "N", "N", "N", "N", "N", "Al", "Al", "Al", "Al", "Al", "Al", "Al", "Al", "Al", "N", "N", "N", "N", "N", "N", "N", "N", "N", "Al", "Al", "Al", "Al", "Al", "Al", "Al", "Al", "Al", "N", "N", "N", "N", "N", "N", "N", "N", "N", "Al", "Al", "Al", "Al", "Al", "Al", "Al", "Al", "Al", "N", "N", "N", "N", "N", "N", "N", "N", "N", "Al", "Al", "Al", "Al", "Al", "Al", "Al", "Al", "Al", "N", "N", "N", "N", "N", "N", "N", "N", "N", "Al", "Al", "Al", "Al", "Al", "Al", "Al", "Al", "Al", "N", "N", "N", "N", "N", "N", "N", "N", "N", "Y", "Y", "Y", "Y", "Y", "Sn", "Sn", "Sn", "Y", "Y", "Sn", "Y", "Y", "Y", "Sn", "Sn", "Sn", "Sn", "Sn", "Y", "Y", "Y", "Y", "Y", "Sn", "Y", "Sn", "Sn", "Y", "Y", "Y", "Y"], "cartesian_positions_angstrom": [[6.07, 6.043, -19.06], [7.678, 1.44, -15.739], [3.858, 4.68, -15.826], [10.239, 3.546, -15.906], [5.539, 7.447, -16.08], [4.204, 1.552, -15.725], [8.489, 6.244, -15.357], [6.612, 4.228, -13.856], [11.392, 6.945, -13.853], [9.359, 1.565, -13.076], [3.096, 3.48, -12.881], [9.487, 4.698, -12.934], [5.566, 1.534, -12.707], [4.926, 6.546, -12.597], [3.073, 0.02, -11.01], [10.825, 2.641, -10.358], [12.447, 5.454, -10.26], [7.762, 2.713, -10.292], [6.203, 0.058, -10.242], [9.34, 5.327, -10.252], [4.708, 2.638, -10.226], [6.166, 5.394, -10.195], [4.671, 8.026, -10.136], [3.113, 3.613, -9.81], [7.771, 6.185, -9.728], [10.876, 6.309, -9.703], [7.776, 0.908, -9.684], [1.509, 0.906, -9.63], [6.218, 3.601, -9.677], [9.322, 3.558, -9.644], [4.684, 0.897, -9.605], [4.639, 6.258, -9.524], [7.77, 6.29, -7.822], [3.099, 3.591, -7.809], [1.57, 0.889, -7.77], [10.868, 6.288, -7.767], [4.639, 0.88, -7.757], [9.324, 3.575, -7.757], [7.768, 0.905, -7.75], [6.218, 3.593, -7.755], [4.655, 6.271, -7.664], [9.319, 5.384, -7.195], [4.648, 2.701, -7.198], [1.571, 2.692, -7.182], [10.878, 8.072, -7.169], [12.401, 5.365, -7.167], [7.762, 2.691, -7.168], [9.315, 0.012, -7.151], [7.761, 8.053, -7.155], [6.231, 5.38, -7.163], [0.001, 0.01, -5.258], [10.878, 2.69, -5.278], [12.412, 5.37, -5.264], [7.764, 8.062, -5.269], [4.654, 2.694, -5.282], [6.224, 5.379, -5.266], [10.87, 8.07, -5.269], [7.765, 2.69, -5.266], [9.315, 5.384, -5.285], [7.762, 0.899, -4.676], [9.321, 3.589, -4.69], [10.868, 6.276, -4.682], [1.556, 0.899, -4.677], [3.106, 3.584, -4.677], [4.657, 6.274, -4.691], [4.658, 0.901, -4.686], [6.21, 3.584, -4.684], [7.769, 6.273, -4.673], [7.765, 0.897, -2.781], [9.318, 3.586, -2.781], [10.871, 6.276, -2.781], [1.553, 0.897, -2.781], [3.106, 3.586, -2.781], [4.659, 6.276, -2.781], [4.659, 0.897, -2.781], [6.212, 3.586, -2.781], [7.765, 6.276, -2.781], [0.0, 0.0, -2.193], [10.871, 2.69, -2.193], [12.424, 5.38, -2.193], [7.765, 8.069, -2.193], [4.659, 2.69, -2.193], [6.212, 5.38, -2.193], [10.871, 8.069, -2.193], [7.765, 2.69, -2.193], [9.318, 5.38, -2.193], [0.0, 0.0, -0.294], [10.871, 2.69, -0.294], [12.424, 5.38, -0.294], [7.765, 8.069, -0.294], [4.659, 2.69, -0.294], [6.212, 5.38, -0.294], [10.871, 8.069, -0.294], [7.765, 2.69, -0.294], [9.318, 5.38, -0.294], [7.765, 0.897, 0.294], [9.318, 3.586, 0.294], [10.871, 6.276, 0.294], [1.553, 0.897, 0.294], [3.106, 3.586, 0.294], [4.659, 6.276, 0.294], [4.659, 0.897, 0.294], [6.212, 3.586, 0.294], [7.765, 6.276, 0.294], [7.765, 0.897, 2.193], [9.318, 3.586, 2.193], [10.871, 6.276, 2.193], [1.553, 0.897, 2.193], [3.106, 3.586, 2.193], [4.659, 6.276, 2.193], [4.659, 0.897, 2.193], [6.212, 3.586, 2.193], [7.765, 6.276, 2.193], [0.0, 0.0, 2.781], [10.871, 2.69, 2.781], [12.424, 5.38, 2.781], [7.765, 8.069, 2.781], [4.659, 2.69, 2.781], [6.212, 5.38, 2.781], [10.871, 8.069, 2.781], [7.765, 2.69, 2.781], [9.318, 5.38, 2.781], [0.002, -0.001, 4.684], [10.872, 2.686, 4.684], [12.423, 5.378, 4.679], [7.769, 8.065, 4.682], [4.664, 2.684, 4.684], [6.219, 5.376, 4.685], [10.869, 8.066, 4.681], [7.765, 2.694, 4.677], [9.312, 5.377, 4.68], [7.761, 0.904, 5.258], [9.315, 3.587, 5.28], [10.862, 6.27, 5.267], [1.561, 0.891, 5.266], [3.11, 3.584, 5.254], [4.664, 6.269, 5.254], [4.66, 0.889, 5.276], [6.216, 3.583, 5.28], [7.769, 6.276, 5.289], [4.656, 0.879, 7.182], [7.763, 0.91, 7.151], [10.854, 6.265, 7.164], [3.115, 3.58, 7.146], [1.571, 0.883, 7.17], [4.668, 6.267, 7.148], [6.221, 3.586, 7.188], [7.768, 6.279, 7.205], [9.312, 3.589, 7.184], [10.888, 8.057, 7.742], [9.308, -0.0, 7.681], [4.662, 2.678, 7.737], [12.417, 5.378, 7.697], [3.114, -0.004, 7.809], [6.217, 5.377, 7.77], [1.558, 2.69, 7.713], [7.772, 2.69, 7.808], [9.313, 5.369, 7.822], [10.897, 8.061, 9.623], [4.651, 8.046, 9.548], [4.648, 2.641, 9.628], [3.122, 5.397, 9.572], [3.113, 0.028, 9.773], [1.602, 2.65, 9.584], [7.746, 2.711, 9.73], [6.207, 5.383, 9.691], [9.286, 5.385, 9.751], [4.636, 6.298, 10.119], [4.734, 0.88, 10.314], [7.798, 0.884, 10.322], [6.176, 3.589, 10.278], [10.887, 6.255, 10.34], [7.74, 6.277, 10.365], [1.479, 0.894, 10.19], [3.119, 3.613, 10.203], [9.408, 3.53, 10.39], [9.375, 1.52, 12.002], [11.133, 4.424, 11.979], [6.114, -0.102, 12.504], [5.382, 3.406, 12.396], [7.371, 6.447, 12.626], [4.327, 6.304, 12.365], [2.975, 1.48, 13.208], [9.708, 5.588, 14.331], [8.33, 3.183, 15.433], [9.24, -0.371, 15.184], [5.801, 4.923, 15.434], [4.883, 2.091, 15.685], [7.997, 6.941, 16.648], [11.903, 4.812, 16.496], [11.132, 1.815, 15.844], [11.035, 7.688, 15.859], [3.945, 1.545, 18.654], [9.396, 4.815, 18.65], [4.749, 6.528, 18.377], [9.856, 1.672, 18.681], [6.421, -0.429, 19.025], [6.471, 3.664, 18.692], [7.202, 7.089, 20.107], [12.487, 4.12, 20.033], [2.031, 1.793, 21.903], [8.986, 4.089, 21.902], [5.793, 4.918, 21.91], [9.311, 7.281, 22.05], [5.485, 1.954, 21.878], [8.876, 0.2, 21.878], [7.036, 7.106, 23.774], [12.536, 4.098, 23.743]]}}], "notes_on_the_results": {"notes": ["in its cell the two crystals have mixed, so the interface isn't abrupt: the barrier there is that of the mixed layer found, and not of the contact's own crystal and face, and the interface energy includes the heat of that reaction, as far as this thin cell and short search let it go", "the search could add or remove atoms at the chemical potentials given, as if from a reservoir, and the interface energy includes what that gained; had the two crystals been their only source, with pure elements left over, the same cells would give 2.39 J/m², or less if those elements reacted in turn"]}, "run_times": ["structure search with the learned potential PET-MAD (208 atoms): 945 s on 16 vCPUs (AMD EPYC).", "r²SCAN relaxation in our DFT code (208 atoms): 389 s on 16 vCPUs (AMD EPYC).", "r²SCAN single point in our DFT code (208 atoms): 783 s on 16 vCPUs (AMD EPYC)."]}